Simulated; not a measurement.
{"formula": "Rb2MnS2", "space_group": "Ibam", "property": "refractive index and optical absorption", "method": {"name": "r²SCAN+rVV10 by independent particles, moved to HSE06's gap, without excitons, local fields, phonons or spin–orbit coupling", "program": "dft", "known_error": "We have no test on magnets, and in our tests on 54 other crystals with direct gaps over 1.2 eV, it missed the refractive index measured below the gap by 3% on average."}, "notes": ["In a magnet one shift for all transitions is crude, and those within an ion's own shell, which colour many such crystals, are missing.", "The onsets share the error of HSE06's gap. In our tests on eight chalcogenides of divalent manganese, HSE06 missed the measured gap by 0.3 eV on average, and was about 1 eV too narrow in the one oxide.", "The remaining notes are on the crystal's structure and ground state.", "Without a U, the gap in r²SCAN+rVV10 of a compound with moments on an open d shell can be several times too narrow.", "r²SCAN+rVV10 can choose the wrong magnetic order, or give one to a crystal that really has none."], "structure": {"cell": {"a": 7.072, "b": 13.127, "c": 6.184}, "sites": [["Rb", "8j", 0.1561, 0.3516, 0], ["Mn", "4a", 0, 0, 0.25], ["S", "8j", 0.1856, 0.0997, 0]], "relaxed_in": "r²SCAN+rVV10", "starting_structure": "a measured one from the Crystallography Open Database"}, "values": {"refractive_index_at_long_wavelengths": 1.96, "electronic_permittivity": 3.84, "refractive_index_at_589_nm": 2.04, "refractive_index_at_589_nm_by_polarisation": {"along a": 2.0, "along b": 1.99, "along c": 2.12}, "birefringence_at_long_wavelengths": 0.107, "birefringence_at_589_nm": 0.131, "abbe_number": 17, "onset_of_direct_absorption_at_1_per_μm_eV": 3.68, "onset_above_band_gap_eV": 0.23, "onset_of_direct_absorption_at_10_per_μm_eV": 4.05, "direct_absorption_at_589_nm_per_μm": 0, "efficiency_of_an_ideal_solar_cell_0.5_μm_thick_by_direct_absorption_percent": 0.6}, "ground_state": {"method": "r²SCAN+rVV10", "program": "dft", "energy_above_hull_meV_per_atom": 0, "magnetic_order": "antiferromagnetic"}, "notes_on_the_results": {"notes": ["Every transition is moved up by 0.85 eV, which makes the least direct gap 3.61 eV, as in HSE06. The band gap in HSE06 is 3.46 eV, and without phonons nothing is absorbed between the two.", "The transition across r²SCAN+rVV10's least direct gap, at Γ, is weak: its Kane energy 2|p|²/m is 0.83 eV, as a mean over polarisations (0.00 along a, 2.5 along b and 0.00 along c). The first transition at that point whose mean Kane energy is 1 eV or more lies 0.37 eV higher.", "Some polarisation reaches 1 per μm at 3.63 eV, and at 3.99 eV all of them do, a spread of 0.36 eV. By axis, it is first reached at 3.69 eV along a, 3.63 eV along b and 3.99 eV along c.", "Up to 11 eV, the mean ε₂, smoothed, has 6 peaks, of which the lowest in energy and the most prominent are 3.0 at 4.3 eV, 3.8 at 4.9 eV, 4.0 at 5.9 eV and 4.4 at 8.1 eV."]}, "run_times": {"this_property": ["HSE06 single point with band energies (10 atoms, 32 k-points, bands at 5 k-points, spin-polarised): 53 s on 16 vCPUs (AMD EPYC).", "r²SCAN+rVV10 single point with independent-particle optics, 2 runs (10 atoms, 128 k-points, spin-polarised): 33 s (1 k-point for the optics, 32 empty bands) and 2.9 min (62 empty bands) on 16 vCPUs (AMD EPYC).", "Together these used 69 vCPU-minutes."]}}